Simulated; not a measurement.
{"material": "amorphous Ge₃₁As₂₅Sb₁₃Te₃₁", "nominal_atomic_percent": {"As": 25.0, "Ge": 31.0, "Sb": 13.0, "Te": 31.0}, "how_its_cells_were_made": "A learned potential (a NEP) cooled 6 melts of about 100 atoms (starting temperature 1200 K) at 0.7 K/ps, under 0.3 GPa, and another, PET-MAD, annealed them. VASP, in r²SCAN+rVV10 without spin, then relaxed each glass's atoms and volume at 0 K. The melts were cooled under a load, which was chosen to bring six trial glasses near their measured densities. So fast a quench leaves more disorder than a real glass has, and the composition may really crystallise or unmix.", "cell": "Number 6 of 6. One cell's values scatter about the glass's.", "atoms_in_the_cell": {"As": 25, "Ge": 31, "Sb": 13, "Te": 31}, "structure": {"method": "A learned potential's quench, last relaxed in r²SCAN+rVV10 by our DFT code.", "cubic_cell_side_angstrom": 14.261, "positions_angstrom": {"As": [[5.72, 5.23, 9.31], [0.61, 11.99, 11.35], [12.74, 10.79, 10.91], [5.0, 13.11, 9.89], [1.83, 9.16, 6.88], [6.19, 8.57, 6.85], [2.11, 10.04, 10.98], [11.55, 13.87, 1.64], [8.35, 9.8, 6.76], [9.78, 12.67, 9.37], [1.4, 8.4, 13.97], [9.73, 3.72, 7.53], [6.35, 11.02, 10.25], [8.19, 0.54, 1.45], [10.03, 5.17, 1.17], [13.72, 13.25, 2.67], [9.19, 2.22, 0.06], [14.1, 7.29, 12.39], [12.41, 8.49, 1.45], [10.18, 0.7, 12.63], [11.91, 8.14, 13.3], [8.97, 5.78, 6.46], [10.46, 3.01, 3.69], [3.24, 12.71, 8.19], [11.21, 2.95, 1.36]], "Ge": [[0.73, 11.07, 5.88], [4.12, 6.33, 2.14], [7.47, 4.68, 4.76], [7.81, 11.57, 8.37], [1.03, 4.26, 9.83], [7.26, 6.67, 8.04], [9.28, 3.83, 10.0], [4.24, 1.82, 7.38], [0.29, 7.22, 1.55], [4.98, 7.55, 12.56], [11.92, 11.41, 8.68], [1.98, 0.29, 14.08], [0.97, 1.59, 9.84], [10.9, 11.56, 2.57], [10.76, 5.88, 13.13], [2.93, 10.37, 8.69], [8.81, 5.83, 11.51], [4.3, 4.34, 7.46], [5.92, 13.71, 13.55], [2.93, 0.61, 3.98], [4.06, 10.55, 1.16], [11.05, 2.54, 11.15], [1.19, 13.38, 9.35], [1.54, 10.23, 2.58], [11.12, 6.82, 2.75], [0.0, 8.9, 10.49], [9.07, 1.01, 3.69], [3.13, 2.63, 14.03], [3.21, 6.74, 14.07], [5.14, 9.35, 8.93], [12.22, 3.76, 7.2]], "Sb": [[0.07, 4.24, 4.3], [9.32, 0.73, 7.88], [7.71, 8.67, 1.42], [7.35, 5.17, 2.05], [7.55, 11.52, 4.82], [12.78, 4.16, 12.45], [6.14, 2.31, 2.02], [12.52, 1.99, 4.99], [14.04, 7.87, 8.02], [4.09, 7.18, 10.07], [11.95, 13.0, 13.43], [9.7, 11.11, 13.04], [8.21, 13.28, 11.74]], "Te": [[11.64, 9.22, 7.32], [2.4, 4.71, 12.6], [12.06, 1.48, 8.94], [5.73, 2.14, 13.36], [3.33, 3.67, 2.18], [8.75, 7.86, 9.91], [6.46, 13.25, 6.81], [3.59, 2.06, 10.0], [5.85, 9.89, 13.37], [1.82, 5.31, 7.5], [7.04, 2.05, 5.13], [1.95, 7.19, 3.57], [13.39, 10.11, 4.13], [12.71, 5.36, 9.89], [12.32, 6.12, 5.01], [2.68, 12.08, 4.43], [13.72, 12.97, 7.33], [0.36, 11.83, 0.65], [5.51, 9.2, 3.05], [4.84, 13.16, 1.68], [0.05, 1.22, 12.39], [1.78, 1.56, 6.24], [9.17, 8.15, 3.89], [7.52, 1.86, 9.79], [0.84, 1.21, 2.27], [3.73, 13.0, 12.21], [6.64, 5.56, 12.98], [14.0, 4.67, 1.43], [8.42, 11.5, 1.27], [10.1, 12.97, 4.82], [5.0, 5.51, 5.18]]}}, "density": {"method": "The volume that VASP's r²SCAN+rVV10 gave after the learned potential's quench.", "known_error": "It was about 4% under the measured density in 32 chalcogenide glasses and films.", "g_per_cm3": 5.53}, "thermal_conductivity": {"method": "Calculated by the harmonic theory of Allen and Feldman, in r²SCAN+rVV10 without spin, by our plane-wave PAW DFT code. That relaxed the cell's atoms again at its volume, to 0.003 eV/Å, and found its force constants by perturbation theory, at 300 eV and Γ. They were interpolated to 4×4×4 wavevectors. The long-ranged forces of the Born charges are left out in this cell, where the filled and empty levels at that k-point, which may be a defect's, lie within 0.5 eV, and the levels there are smeared by 0.05 eV. A mode's diffusivity sums its couplings to the others by the heat flux, and we gave that sum's delta function a Gaussian's standard deviation of 0.38 meV, which is four spacings of the lower half of the modes. The modes have Bose–Einstein statistics, and the structure is frozen at every temperature. Anharmonicity, the long free paths of sound waves, any electrons' heat and a film's interfaces are left out.", "known_error": "It usually reads low, and it failed its check on changes. For about 35 chalcogenide glasses and films at room temperature, it gave a median of about 0.75 of the measured value, and 0.6 to 1.15 for eight in ten. Most bulk selenides read about 0.7, as did Ge₂Sb₂Te₅, the best-measured film, while one laboratory's films and two Te-rich glasses mostly read high. It followed the changes among bulk Ge–Ga–Se glasses, but among like tellurides it did worse than assuming none. Other temperatures are unchecked, and many such glasses soften or crystallise below 600 K.", "at_300_k_w_per_m_k": 0.17, "along_x_y_and_z_at_300_k_w_per_m_k": [0.166, 0.167, 0.178], "by_temperature_w_per_m_k": {"100 K": 0.157, "150 K": 0.165, "200 K": 0.168, "250 K": 0.169, "300 K": 0.17, "400 K": 0.171, "500 K": 0.171, "600 K": 0.172}}, "run_times": ["r²SCAN+rVV10 relaxation, perturbation theory and Allen–Feldman sums in our DFT code (100 atoms): 948 s on 16 vCPUs (AMD EPYC)."]}